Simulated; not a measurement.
{"formula": "MgMn2O4", "space_group": "P2_1", "property": "Bader charges", "method": {"name": "r²SCAN+U (U = 1.7 eV on Mn), with Bader's analysis of the density", "program": "our DFT code", "known_error": "In our tests on over 100 crystals, our DFT code's and VASP's mean charges of an element differed by 0.01 e in the median, and by about 0.3 e at most, in perchlorates, where our DFT code's match a calculation with all the electrons."}, "notes": ["Sites are numbered by element in the order of the structure's list, and are given only where an element's atoms differ by 0.05 e or more.", "A Bader charge is not an oxidation state: in a salt it's usually smaller, and in an alloy it also counts how the atoms share the space.", "Our own script averages the atoms' charges, and gives any maximum of the density on a bond between two like atoms of a non-metal or metalloid to those atoms.", "The remaining notes are on the crystal's structure and ground state.", "In our tests on oxides, the gap in r²SCAN with a U missed measured ones by 0.5 eV on average, and was about as often too wide as too narrow.", "r²SCAN+U can choose the wrong magnetic order, or give one to a crystal that really has none."], "values": {"mean_charges_e": {"Mg": 1.76, "Mn": 1.8, "O": -1.34}, "charges_of_unlike_sites_e": {"O1": -1.33, "O2": -1.3, "O3": -1.35, "O4": -1.38}, "mean_basin_volumes_Å3": {"Mg": 4.8, "Mn": 8.1, "O": 12.2}}, "structure": {"cell": {"a": 3.041, "b": 9.287, "c": 5.068, "beta": 102.85}, "sites": [["Mg", "2a", 0.0197, 0, 0.1953], ["Mn", "2a", 0.2666, 0.155, 0.7317], ["Mn", "2a", 0.452, 0.7973, 0.722], ["O", "2a", 0.0115, 0.2159, 0.0234], ["O", "2a", 0.0838, 0.3373, 0.5509], ["O", "2a", 0.4267, 0.608, 0.5539], ["O", "2a", 0.4304, 0.9744, 0.9183]], "relaxed_in": "r²SCAN+U (U = 1.7 eV on Mn)", "starting_structure": "a calculated one from the Alexandria database"}, "ground_state": {"method": "r²SCAN+U", "program": "our DFT code", "energy_above_hull_meV_per_atom": 39, "magnetic_order": "antiferromagnetic"}, "notes_on_the_results": {"notes": ["The remaining notes are on the crystal's structure and ground state.", "The crystal lies 39 meV per atom above another structure of this formula, a measured one (COD 1528844) in space group I4_1/amd."]}, "run_times": {"this_property": ["Our DFT code, r²SCAN+U single point with Bader charges (28 atoms, 144 k-points, spin-polarised): 2.8 min on 16 vCPUs (Intel Xeon)."]}}